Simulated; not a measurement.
{"material": "amorphous SiO₂/largely crystalline HfO₂ with an oxide layer of 75% Dy and 25% Sn", "family": "dipole layers between amorphous silica and largely crystalline hafnia", "design": {"dopant": "Dy", "codopant": "Sn", "share": 25}, "added_cations_1e14_per_cm2": {"Dy": 5.44, "Sn": 1.81}, "method": "Learned potentials made this structure. NEP89 quenched the two films, and PET-MAD relaxed them, and then, with every mass set to 25 u, melted the middle of the stack at 5000 K, held it at 3200 K for 4.5 ps, cooled it to 1400 K in 9 ps and then to 100 K, and relaxed it. r²SCAN in our DFT code at 500 eV (PAW, Γ point, dipole correction) then relaxed it for up to 12 steps, towards 0.12 eV/Å. Atoms tagged 0 stayed where the potentials put them, and those tagged 2 moved as one body. The undoped stacks' and crystalline oxides' values were calculated beforehand in our DFT code, with the same PAW files. A threshold shift is the vacuum step of a blank, which is the same stack with a layer of HfO₂, less this stack's. The learned potential is poor for open 4f shells, so it melted Y in place of Dy, and only the DFT relaxation tells the two apart. There Dy is trivalent, with its 4f electrons held in the core, so their levels are left out of the gap.", "check_against_measurements": "This method missed its check: for six elements, differences between mean shifts were 0.32 V off, where 0.25 was allowed and predicting no change gives 0.44. That supports a large change's direction, and not its size. The other quantities are unchecked. Measured with Dy alone, in other stacks: about −0.25 V from a 1 nm cap, of which an unknown share reached the interface (Van Elshocht et al., Journal of Vacuum Science and Technology B 27, 209, 2009). No measured shift was compared for Sn.", "limits": "There is no silicon channel, gate metal or fixed charge, and the layer was put at the interface by hand. The potentials have no explicit long-range electrostatics. PET-MAD's energies favour large dipoles more than r²SCAN's do, so it probably exaggerates differences between layers. The slab's free faces can set its gap. The melt's height is fixed by an assumed volume for each oxide, which the added thickness mostly repeats.", "note": "This is one small glass. Its step scatters from glass to glass by 0.6 to 1.2 V, depending on the layer, so only the mean of many is a prediction. A state's shares are as our DFT code divides it among the atoms, and another division would give other shares.", "caution": "Some of these results are doubtful; see the notes after them.", "zero_of_the_shifts": "The blank only adds HfO₂ to HfO₂, which should shift nothing, yet its vacuum step lies 0.26 ± 0.05 V from that of the stack with no layer, for an unknown cause. So the zero of these shifts is unsure by about that much, and those from the blank were mostly more negative than the measured ones. This layer's mean shift is negative from the blank and positive from the stack with no layer, so the calculation doesn't show which way it moves a threshold.", "threshold_shift_of_all_cells_V": {"mean": -0.245, "standard_error": 0.073, "cells": 123, "mean_from_the_stack_with_no_layer": 0.01}, "r2SCAN": {"vacuum_step_hafnia_less_silica_eV": -2.201, "slab_gap_eV": 1.848, "highest_filled_state_shares": {"Si": 0.02, "O": 0.95, "Hf": 0.0, "Dy": 0.03, "Sn": 0.0}, "lowest_empty_state_shares": {"Si": 0.05, "O": 0.55, "Hf": 0.0, "Dy": 0.03, "Sn": 0.37}, "threshold_shift_V": 0.059, "largest_force_left_eV_per_angstrom": 0.621, "dopants": {"Dy": {"effective_coordination_number": 4.86, "oxygen_bond_angstrom": 2.238, "share_of_its_oxygens_on_Si": 0.44, "share_of_its_oxygens_on_Hf": 0.6}, "Sn": {"effective_coordination_number": 4.87, "oxygen_bond_angstrom": 2.055, "share_of_its_oxygens_on_Si": 0.33, "share_of_its_oxygens_on_Hf": 0.44}}, "Si_O_Si_bridges": 40, "oxygens_on_one_Si": 16, "O_O_bonds": 0}, "structure_from_the_learned_potentials": {"cell_angstrom": [10.5, 10.5, 29.0], "elements": "Si Si O O O Si O Si Si O O Si O O Si O O O O O O Si O O Si Si Si Si O O O Si O O O O Si O Si O O O O O Si O O O Si O O Si O Si O O Si O O O Si O Si O O O O O Si O Si O Hf O Hf O O O O O O O O O Hf Hf Hf Hf O O O O O O O Hf Hf Hf O O O O O Hf Hf O O O O Hf O Hf O O O Hf O Hf Hf O Hf O O Hf O O O O Hf Hf Hf O Hf O O O O O Hf O Hf O O O Dy O O Dy Dy O O O O Dy Sn O O O Dy O Sn O Dy O O", "tags": "110100111011100001001011010000100110001000000011011111000101111100111011111111111121212121222112112221222221222212122122121212212121112121111222111111111111111111111", "positions_angstrom": [[0.777, 4.542, 12.836], [6.724, 8.172, 9.029], [6.332, 1.3, 5.028], [5.939, 6.461, 12.173], [5.314, 8.679, 8.236], [4.929, 1.329, 5.882], [1.744, 10.48, 11.289], [7.884, 4.342, 10.394], [4.146, 0.325, 13.695], [9.841, 3.925, 6.755], [6.26, 4.417, 10.522], [1.122, 1.737, 16.757], [4.356, 4.415, 12.363], [1.359, 10.039, 5.275], [8.41, 9.022, 7.222], [3.289, 8.158, 5.455], [5.456, 6.79, 6.251], [0.591, 4.795, 18.336], [3.045, 9.826, 7.468], [9.927, 9.384, 6.793], [4.226, 6.09, 10.189], [8.284, 3.799, 7.217], [2.69, 2.28, 10.196], [0.259, 2.092, 18.13], [10.483, 0.13, 5.92], [0.21, 10.232, 11.899], [7.74, 1.018, 5.802], [6.879, 6.454, 6.946], [4.402, 2.863, 5.962], [0.426, 1.409, 6.79], [3.987, 0.927, 12.189], [3.821, 6.833, 6.234], [3.861, 0.31, 5.192], [9.058, 3.356, 16.323], [0.626, 6.146, 12.697], [8.003, 7.577, 6.617], [0.567, 2.962, 7.181], [3.082, 6.84, 7.712], [3.073, 0.815, 10.837], [7.867, 2.301, 6.789], [8.279, 9.181, 8.814], [9.19, 0.723, 5.049], [6.716, 6.516, 8.565], [3.444, 5.372, 5.608], [4.472, 10.071, 8.241], [1.948, 3.514, 6.607], [10.493, 1.356, 15.597], [4.021, 0.042, 9.734], [2.856, 9.693, 5.838], [9.877, 3.802, 13.274], [8.29, 3.034, 11.319], [3.316, 5.699, 8.906], [6.375, 8.422, 10.518], [8.918, 2.002, 15.462], [8.104, 3.951, 8.809], [0.556, 2.949, 8.8], [3.469, 4.04, 6.557], [7.356, 8.657, 12.754], [7.447, 10.14, 6.584], [10.071, 1.252, 11.92], [5.175, 5.286, 11.315], [1.887, 4.131, 13.902], [1.57, 3.471, 9.969], [0.936, 3.762, 11.395], [3.98, 4.497, 8.062], [5.157, 0.792, 7.416], [1.983, 4.985, 9.464], [8.603, 5.683, 10.904], [9.229, 2.507, 12.517], [7.414, 4.981, 6.521], [6.054, 8.073, 12.048], [10.019, 9.022, 11.123], [5.956, 4.232, 17.794], [5.018, 0.59, 17.704], [7.485, 1.444, 19.895], [3.819, 6.498, 14.63], [0.424, 9.981, 19.257], [5.816, 5.397, 19.552], [2.133, 2.981, 16.684], [9.521, 9.07, 16.438], [8.626, 7.346, 14.483], [9.441, 2.377, 20.224], [2.419, 9.543, 23.963], [2.429, 7.935, 20.264], [2.417, 2.859, 22.438], [2.529, 4.094, 18.41], [5.916, 8.108, 22.443], [9.459, 8.897, 18.413], [4.167, 6.705, 21.957], [5.906, 2.677, 20.434], [9.418, 9.54, 23.968], [7.667, 9.227, 22.151], [2.416, 1.483, 23.91], [9.393, 7.762, 20.304], [4.337, 3.105, 18.441], [4.169, 0.194, 23.535], [2.237, 9.038, 18.466], [9.301, 3.723, 18.39], [2.417, 6.734, 23.913], [0.667, 9.227, 22.148], [0.67, 6.706, 21.956], [5.969, 7.797, 20.337], [0.667, 3.977, 22.145], [5.917, 2.86, 22.438], [7.668, 0.193, 23.536], [2.415, 4.292, 23.964], [7.666, 6.707, 21.957], [0.661, 7.62, 18.321], [4.166, 1.456, 21.954], [7.668, 5.443, 23.536], [0.67, 1.455, 21.952], [9.418, 2.859, 22.437], [7.906, 5.181, 17.973], [5.919, 4.288, 23.967], [7.405, 2.748, 18.371], [4.167, 5.443, 23.539], [7.669, 1.455, 21.953], [4.144, 6.611, 19.809], [0.668, 5.443, 23.535], [9.418, 6.73, 23.911], [0.878, 1.269, 19.895], [4.168, 3.977, 22.15], [7.787, 7.682, 18.274], [9.418, 8.109, 22.442], [5.855, 0.193, 20.114], [4.17, 9.23, 22.146], [9.417, 1.479, 23.906], [8.142, 10.352, 18.863], [2.418, 8.11, 22.441], [4.353, 1.472, 19.672], [0.668, 0.194, 23.534], [4.217, 8.122, 18.389], [0.584, 6.302, 19.849], [9.314, 5.179, 20.054], [5.917, 9.537, 23.972], [2.571, 8.298, 16.524], [9.418, 4.29, 23.965], [2.369, 2.684, 20.148], [5.615, 1.314, 15.959], [1.797, 0.276, 17.006], [7.647, 6.387, 19.835], [5.918, 1.477, 23.905], [7.668, 3.977, 22.148], [5.915, 6.728, 23.913], [7.785, 6.645, 16.242], [3.671, 5.64, 17.819], [2.981, 9.736, 14.13], [6.143, 9.248, 18.514], [9.298, 7.281, 12.235], [5.817, 5.79, 16.469], [2.747, 0.218, 19.6], [3.96, 1.66, 14.694], [0.085, 9.7, 13.464], [7.757, 9.439, 14.686], [4.342, 7.242, 16.403], [8.489, 1.882, 13.875], [4.655, 8.705, 12.509], [5.67, 0.01, 14.308], [3.876, 4.02, 14.367], [2.46, 5.389, 20.07], [2.991, 7.749, 13.174], [7.712, 0.978, 16.0], [1.011, 9.504, 15.346], [6.164, 8.408, 16.21], [5.648, 3.264, 15.992]]}, "structure_after_r2SCAN": {"cell_angstrom": [10.5, 10.5, 29.0], "elements": "Si Si O O O Si O Si Si O O Si O O Si O O O O O O Si O O Si Si Si Si O O O Si O O O O Si O Si O O O O O Si O O O Si O O Si O Si O O Si O O O Si O Si O O O O O Si O Si O Hf O Hf O O O O O O O O O Hf Hf Hf Hf O O O O O O O Hf Hf Hf O O O O O Hf Hf O O O O Hf O Hf O O O Hf O Hf Hf O Hf O O Hf O O O O Hf Hf Hf O Hf O O O O O Hf O Hf O O O Dy O O Dy Dy O O O O Dy Sn O O O Dy O Sn O Dy O O", "tags": "110100111011100001001011010000100110001000000011011111000101111100111011111111111121212121222112112221222221222212122122121212212121112121111222111111111111111111111", "positions_angstrom": [[0.878, 4.814, 12.782], [6.726, 8.165, 9.019], [6.332, 1.3, 5.028], [5.795, 6.342, 12.203], [5.314, 8.679, 8.236], [4.929, 1.329, 5.882], [1.558, 10.502, 11.051], [7.89, 4.418, 10.352], [3.847, 0.369, 13.697], [9.841, 3.925, 6.755], [6.273, 4.358, 10.557], [0.795, 1.734, 16.687], [4.252, 4.28, 12.298], [1.359, 10.039, 5.275], [8.41, 9.022, 7.222], [3.289, 8.158, 5.455], [5.456, 6.79, 6.251], [0.337, 4.856, 18.26], [3.045, 9.826, 7.468], [9.927, 9.384, 6.793], [4.194, 6.011, 10.187], [8.284, 3.799, 7.217], [2.65, 2.323, 10.19], [-0.069, 2.101, 18.05], [10.483, 0.13, 5.92], [0.13, 10.399, 11.902], [7.74, 1.018, 5.802], [6.879, 6.454, 6.946], [4.402, 2.863, 5.962], [0.426, 1.409, 6.79], [3.748, 0.852, 12.169], [3.821, 6.833, 6.234], [3.861, 0.31, 5.192], [8.818, 3.479, 16.287], [1.03, 6.563, 12.607], [8.003, 7.577, 6.617], [0.567, 2.962, 7.181], [3.082, 6.84, 7.712], [2.951, 0.809, 10.738], [7.867, 2.301, 6.789], [8.279, 9.181, 8.814], [9.19, 0.723, 5.049], [6.716, 6.516, 8.565], [3.444, 5.372, 5.608], [4.472, 10.071, 8.241], [1.948, 3.514, 6.607], [10.158, 1.389, 15.519], [3.984, 0.053, 9.724], [2.856, 9.693, 5.838], [9.882, 4.25, 13.141], [8.457, 3.142, 11.225], [3.302, 5.701, 8.87], [6.406, 8.293, 10.548], [8.651, 2.16, 15.399], [8.104, 3.951, 8.809], [0.556, 2.949, 8.8], [3.469, 4.04, 6.557], [6.766, 8.645, 12.876], [7.447, 10.14, 6.584], [10.233, 1.484, 12.27], [5.107, 5.166, 11.284], [1.814, 4.431, 13.989], [1.566, 3.53, 9.932], [1.079, 3.976, 11.408], [3.98, 4.497, 8.062], [5.157, 0.792, 7.416], [1.936, 5.024, 9.375], [8.532, 5.803, 10.882], [9.287, 2.808, 12.55], [7.414, 4.981, 6.521], [5.694, 7.93, 11.945], [9.523, 9.427, 11.249], [5.7, 4.355, 17.694], [4.741, 0.648, 17.615], [7.203, 1.548, 19.819], [3.596, 6.614, 14.475], [0.152, 10.032, 19.249], [5.546, 5.485, 19.441], [1.838, 2.948, 16.635], [9.102, 9.098, 16.411], [8.541, 7.528, 14.358], [9.163, 2.465, 20.142], [2.145, 9.606, 23.883], [2.149, 7.998, 20.171], [2.142, 2.922, 22.358], [2.282, 4.15, 18.286], [5.642, 8.171, 22.363], [9.153, 8.994, 18.42], [3.893, 6.767, 21.877], [5.629, 2.769, 20.348], [9.144, 9.602, 23.888], [7.392, 9.289, 22.071], [2.142, 1.546, 23.83], [9.117, 7.833, 20.218], [4.093, 3.186, 18.342], [3.895, 0.256, 23.455], [1.956, 9.094, 18.409], [9.046, 3.805, 18.345], [2.143, 6.796, 23.833], [0.393, 9.289, 22.068], [0.396, 6.768, 21.876], [5.684, 7.872, 20.253], [0.393, 4.039, 22.065], [5.643, 2.922, 22.358], [7.394, 0.255, 23.456], [2.141, 4.354, 23.884], [7.391, 6.769, 21.877], [0.364, 7.702, 18.21], [3.892, 1.518, 21.874], [7.393, 5.506, 23.456], [0.395, 1.517, 21.872], [9.143, 2.922, 22.357], [7.654, 5.286, 17.877], [5.644, 4.35, 23.887], [7.122, 2.854, 18.286], [3.893, 5.506, 23.458], [7.394, 1.518, 21.873], [3.89, 6.685, 19.749], [0.394, 5.505, 23.455], [9.144, 6.792, 23.83], [0.606, 1.342, 19.827], [3.893, 4.04, 22.07], [7.492, 7.77, 18.22], [9.143, 8.172, 22.362], [5.573, 0.288, 20.03], [3.896, 9.292, 22.066], [9.143, 1.542, 23.826], [7.844, 10.456, 18.769], [2.144, 8.172, 22.36], [4.072, 1.572, 19.607], [0.394, 0.256, 23.454], [3.935, 8.166, 18.288], [0.327, 6.372, 19.756], [9.051, 5.259, 19.975], [5.642, 9.6, 23.892], [2.282, 8.277, 16.42], [9.144, 4.352, 23.885], [2.1, 2.755, 20.039], [5.309, 1.404, 15.912], [1.43, 0.244, 16.904], [7.382, 6.458, 19.769], [5.644, 1.54, 23.825], [7.394, 4.04, 22.068], [5.64, 6.791, 23.833], [7.624, 6.791, 16.19], [3.475, 5.662, 17.628], [2.863, 9.577, 14.063], [5.851, 9.32, 18.48], [8.893, 7.551, 12.16], [5.624, 5.912, 16.294], [2.472, 0.298, 19.466], [3.606, 1.688, 14.663], [0.389, 9.564, 13.323], [7.347, 9.512, 14.716], [4.083, 7.288, 16.329], [8.343, 2.356, 13.819], [4.122, 8.331, 11.994], [5.361, 0.077, 14.282], [3.81, 4.076, 14.321], [2.222, 5.465, 19.918], [2.658, 7.757, 13.159], [7.412, 1.127, 15.799], [0.583, 9.365, 15.407], [5.907, 8.494, 16.132], [5.358, 3.345, 15.901]]}, "notes_on_the_results": {"known_limit": "Where our DFT code holds a lanthanide's 4f shell in the core, it uses pslibrary's PAW files with an added f projector. That projector was set by agreement with VASP, so a repeat in VASP isn't wholly independent. "}, "run_times": ["melt and quench of 2 cells with the learned potential PET-MAD, 64 runs (165 atoms): 2,145 to 5,283 s each on 4 vCPUs (AMD EPYC, Intel Xeon).", "r²SCAN relaxation in our DFT code, 126 runs (165 atoms): 118 to 1,327 s each on 16 vCPUs (AMD EPYC, Intel Xeon).", "HSE06 single point in our DFT code, 4 runs (165 atoms): 868 to 1,175 s each on 16 vCPUs (AMD EPYC, Intel Xeon)."]}